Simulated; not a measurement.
{"formula": "V4Rh5Sb5", "space_group": "I-4", "property": "Bader charges", "method": {"name": "r²SCAN, with Bader's analysis of the density", "program": "our DFT code", "known_error": "In our tests on over 100 crystals, our DFT code's and VASP's mean charges of an element differed by 0.01 e in the median, and by about 0.3 e at most, in perchlorates, where our DFT code's match a calculation with all the electrons."}, "notes": ["Sites are numbered by element in the order of the structure's list, and are given only where an element's atoms differ by 0.05 e or more.", "A Bader charge is not an oxidation state: in a salt it's usually smaller, and in an alloy it also counts how the atoms share the space.", "Our own script averages the atoms' charges, and gives any maximum of the density on a bond between two like atoms of a non-metal or metalloid to those atoms.", "The values leave out spin–orbit coupling."], "caution": "The crystal's structure or ground state is in some doubt; see the notes after the results.", "structure": {"cell": {"a": 9.46, "c": 6.021}, "sites": [["V", "8g", 0.0984, 0.2001, 0.2566], ["Rh", "2a", 0, 0, 0], ["Rh", "8g", 0.1078, 0.7155, 0.4729], ["Sb", "2c", 0, 0.5, 0.25], ["Sb", "8g", 0.0868, 0.2163, 0.7618]], "relaxed_in": "r²SCAN", "starting_structure": "a calculated one from the Open Quantum Materials Database"}, "values": {"mean_charges_e": {"V": 1.2, "Rh": -1.08, "Sb": 0.12}, "charges_of_unlike_sites_e": {"Rh1": -1.18, "Rh2": -1.05, "Sb1": 0.05, "Sb2": 0.14}, "mean_basin_volumes_Å3": {"V": 11.3, "Rh": 20.9, "Sb": 23.9}}, "ground_state": {"method": "r²SCAN", "program": "our DFT code", "energy_above_hull_meV_per_atom": 0, "magnetic_order": "none"}, "notes_on_the_results": {"notes": ["The remaining notes are on the crystal's structure and ground state.", "Without spin–orbit coupling, a narrow gap in r²SCAN of a compound of Sb, Te, Hg or Tl can be too wide as well as too narrow."]}, "run_times": {"this_property": ["Our DFT code, r²SCAN single point with Bader charges (14 atoms, 160 k-points): 87 s on 4 vCPUs (Intel Xeon)."]}}